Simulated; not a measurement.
{"formula": "Ba3Nb2VO9", "space_group": "P-3m1", "property": "magnetic ground state among collinear orders", "method": {"name": "r²SCAN+U (U = 1 eV on V)", "program": "dft", "known_error": "On oxides and halides with a U in our tests, it told rightly whether a magnet has a net moment or is an antiferromagnet in 158 of 184, missed measured ordered moments by 0.3 μB on average, and gave an order to 10 of 11 that really have none. Its competing phases and elements may have used one too. Put on one zero, their energies agreed within 0.13 meV per atom in nine of ten, but about one magnetic run in fifty ended in another state."}, "notes": ["The moments are spins alone, and a site's is that within a sphere whose radius is about 0.4 of its atom's shortest bond.", "In our tests on oxides, the gap in r²SCAN with a U missed measured ones by 0.5 eV on average, and was about as often too wide as too narrow."], "caution": "Some of these results are doubtful; see the notes after them.", "values": {"magnetic_order": "antiferromagnetic", "kind_of_order_is_decided_in_this_method": true, "net_moment_μB_per_formula_unit": 0.0, "site_moments_μB": {"V": [2.01, -2.01]}, "list_of_orders": [{"order": "the ground state's order (spins opposed in 2/3 of the V–V pairs at 5.78 Å and none at 7.10 Å)", "energy_meV_per_magnetic_atom": -57}, {"order": "spins opposed in 2/3 of the V–V pairs at 5.78 Å and all at 7.10 Å", "energy_meV_per_magnetic_atom": -53}, {"order": "spins opposed in none of the V–V pairs at 5.78 Å and all at 7.10 Å", "energy_meV_per_magnetic_atom": -12.5}, {"order": "parallel spins", "energy_meV_per_magnetic_atom": 0}]}, "structure": {"cell": {"a": 5.777, "c": 7.09}, "sites": [["Ba", "1a", 0, 0, 0], ["Ba", "2d", "1/3", "2/3", 0.3345], ["Nb", "2d", "1/3", "2/3", 0.8228], ["V", "1b", 0, 0, 0.5], ["O", "3e", 0.5, 0, 0], ["O", "6i", 0.171, 0.829, 0.6732]], "relaxed_in": "r²SCAN+U (U = 1 eV on V)", "starting_structure": "a calculated one from the Alexandria database"}, "ground_state": {"method": "r²SCAN+U", "program": "dft", "energy_above_hull_meV_per_atom": 0}, "notes_on_the_results": {"notes": ["By their coarse meshes of k-points, the list's energies can be several meV off.", "Spins are opposed in 2/3 of the V–V pairs at 5.78 Å and in none at 7.09 Å. The spins form alternating (100) layers, 5.0 Å apart.", "This is the lowest state found from five collinear starts. The list's distances and energies, per V, are from rougher runs with fewer k-points, on the structure relaxed from parallel spins. With the two compared states relaxed and with the full k-points, this state lies 59 meV per V below parallel spins. The list leaves out the state without moments, which lies at +1923.", "By our own fit to the orders' energies, the V–V pairs at 5.78 Å favour opposed spins, yet this order has 1/3 of them parallel. So a non-collinear order, which this search leaves out, is likely to be lower."]}}